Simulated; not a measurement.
{"material": "VPt₂ on Ge(110)", "family": "metallic compounds on silicon and germanium", "design": {"semiconductor": "Ge", "face": "(110)", "contact": "VPt2"}, "name": "VPt₂ on Ge(110)", "semiconductor": "Ge", "semiconductor_face": "(110)", "contact": "VPt2", "contact_structure": "relaxed from COD 1538092", "contact_space_group": "Immm", "spin": "none, so any magnetic order is left out", "terminating_element": null, "segregated_element": null, "method": "Periodic cells of alternating semiconductor and contact, each with two interfaces and its own orientation of the contact, which takes the strain. The learned potential PET-MAD chose each cell's endings and arrangement. Our DFT code then relaxed all but the semiconductor's middle in r²SCAN (PAW, 480 eV). A barrier joins r²SCAN's Fermi level to the bulk's HSE06 band edges through the electrostatic potential in that middle, with spin–orbit coupling in the valence edge. It and the interface energy are means of the cell's two interfaces. The interface energy is against the bulk semiconductor and the strained contact, whose strain energy is the learned potential's, at the chemical potentials given, which are in the middle of any range that is left free, and against the pure element for any added atoms. That with no reservoir has each cell at the potentials that favour it least, of those that the two crystals allow. A relaxation has settled once its forces are under 0.12 eV/Å and the next step promises under 0.03 eV, or once they are under 0.35 eV/Å and two steps have gained under 0.03 eV.", "check_against_measurements": {"summary": "This method failed its comparison with measurements on such contacts. Against published barriers of 12 compound contacts on Si and Ge, half of them sputtered nitrides and most with one reading, it was 0.30 eV off (root mean square). The difference between two contacts was 0.36 eV off, which is worse than the 0.26 eV of predicting none, and had the right sign in only 7 of 18 pairs that differ by 0.2 eV or more. Three of the nitrides, including the worst miss, had an amorphous layer at the interface, which the calculation lacks, but it fails without them too. SiGe and interface energies are unchecked. So these values are this method's, and aren't known to be a real contact's.", "properties": {}}, "known_limit": "In the comparison with measurements, six of the seven contacts on Ge whose electron barriers were calculated under 0.35 eV measure 0.49 to 0.60 eV. So a low calculated electron barrier on Ge, or a high one for holes, is probably not a real contact's.", "notes": ["every interface is clean and at 0 K; the search lets the outer 3 to 4 Å of each crystal mix, which for a reactive metal can take up most or all of the contact, as that may be only 11 Å thick", "the search is short and can miss the lowest arrangement, and the barriers have no image lowering or band bending", "the k-mesh is shifted to leave out the zone's centre, so states at a band's very edge aren't sampled; a negative barrier means that the Fermi level lies in the band, and its size is rough", "VASP supplied the band edges' small steps from the k-mesh to the true extrema, and the spin–orbit shift"], "caution": "Some of these results are doubtful; see the notes after them.", "electron_barrier_eV": 0.67, "hole_barrier_eV": -0.01, "hse06_band_gap_eV": 0.65, "interface_energy_J_per_m2": 0.46, "interface_energy_with_no_reservoir_J_per_m2": 1.15, "values_are": "means over the cells", "cells_without_a_result": 0, "barrier_standard_error_eV": 0.11, "barrier_standard_error_is": "from the difference between a cell's two interfaces", "chemical_potentials_against_the_elements_eV": {"Ge": 0.0, "V": -0.9, "Pt": -0.45}, "cells": [{"contact_face": "(001)", "contact_strains_percent": [-0.3, -1.7], "area_angstrom2": 91.1, "formula": "Ge109Pt73V27", "electron_barrier_eV": 0.7, "hole_barrier_eV": -0.05, "interface_energy_J_per_m2": 0.36, "rough_electron_barriers_at_the_semiconductors_upper_and_lower_faces_from_the_field_in_its_middle_eV": [0.78, 0.62], "k_mesh": [4, 2, 1], "largest_force_eV_per_angstrom": 0.065, "relaxation_settled": true, "thickest_mixed_layer_angstrom": 4.8, "contact_atoms": 100, "contact_atoms_over_3.6_angstrom_from_the_semiconductors": 46, "structure_from_the_learned_potential": {"lattice_angstrom": [[8.027, 0.0, 0.0], [0.0, 11.351, 0.0], [-0.467, -5.161, 42.547]], "species": ["V", "V", "V", "V", "V", "V", "V", "V", "V", "Pt", "Pt", "Pt", "Pt", "Pt", "Ge", "Pt", "Pt", "Ge", "Pt", "Ge", "Ge", "Ge", "Pt", "Pt", "Ge", "Pt", "Ge", "Pt", "Ge", "Ge", "Ge", "Pt", "Pt", "Pt", "Pt", "Ge", "Ge", "Ge", "Pt", "Pt", "Ge", "Ge", "Ge", "Ge", "Ge", "Ge", "Ge", "Ge", "Ge", "Ge", "Ge", "Ge", "Ge", "Ge", "Ge", "Ge", "Ge", "Ge", "Ge", "Ge", "Ge", "Ge", "Ge", "Ge", "Ge", "Ge", "Ge", "Ge", "Ge", "Ge", "Ge", "Ge", "Ge", "Ge", "Ge", "Ge", "Ge", "Ge", "Ge", "Ge", "Ge", "Ge", "Ge", "Ge", "Ge", "Ge", "Ge", "Ge", "Ge", "Ge", "Ge", "Ge", "Ge", "Ge", "Ge", "Ge", "Ge", "Ge", "Ge", "Ge", "Ge", "Ge", "Ge", "Ge", "Ge", "Ge", "Ge", "Ge", "Ge", "Ge", "Ge", "Ge", "Ge", "Ge", "Ge", "Ge", "Ge", "Ge", "Ge", "Ge", "Ge", "Ge", "Ge", "Ge", "Ge", "Ge", "Ge", "Pt", "Pt", "Ge", "Ge", "Pt", "Ge", "Pt", "Ge", "Pt", "Pt", "Pt", "Pt", "Ge", "Pt", "Pt", "Ge", "Ge", "Ge", "Ge", "Pt", "Pt", "Pt", "Pt", "Pt", "Pt", "Pt", "Pt", "Pt", "V", "V", "V", "V", "V", "V", "V", "V", "V", "Pt", "Pt", "Pt", "Pt", "Pt", "Pt", "Pt", "Pt", "Pt", "Pt", "Pt", "Pt", "Pt", "Pt", "Pt", "Pt", "Pt", "Pt", "V", "V", "V", "V", "V", "V", "V", "V", "V", "Pt", "Pt", "Pt", "Pt", "Pt", "Pt", "Pt", "Pt", "Pt", "Pt", "Pt", "Pt", "Pt", "Pt", "Pt", "Pt", "Pt", "Pt"], "cartesian_positions_angstrom": [[4.33, 9.432, -17.944], [1.621, 5.48, -17.901], [7.775, 10.676, -17.894], [5.204, 6.889, -17.826], [0.665, 8.141, -17.872], [2.539, 3.048, -17.843], [6.087, 4.318, -17.78], [3.404, 0.584, -17.806], [6.972, 1.787, -17.711], [1.147, 1.147, -16.392], [5.582, 11.221, -16.392], [4.721, 2.382, -16.323], [6.54, 8.784, -16.325], [0.308, 3.726, -16.264], [1.716, 10.06, -16.374], [4.053, 5.021, -16.228], [7.853, 6.413, -16.097], [2.412, 6.872, -15.954], [3.752, 8.906, -15.564], [2.551, 3.12, -15.16], [5.35, 6.908, -15.144], [6.236, 4.061, -14.965], [3.306, 0.416, -14.784], [6.987, 1.563, -14.682], [6.982, 10.314, -14.211], [2.002, 5.216, -13.853], [0.6, 7.306, -13.82], [1.391, 9.656, -13.736], [1.104, 0.868, -13.664], [4.977, 1.27, -13.215], [3.847, 9.782, -13.186], [3.825, 7.247, -13.155], [6.617, 6.089, -13.203], [2.926, 2.667, -12.682], [5.966, 3.426, -12.506], [4.016, 4.924, -12.183], [0.301, 4.408, -12.127], [5.832, 8.097, -11.925], [5.703, 10.612, -11.825], [0.369, 1.911, -11.52], [1.774, 9.437, -11.277], [7.885, 10.912, -10.564], [6.126, 1.768, -10.555], [2.503, 1.702, -10.384], [3.699, 10.859, -10.283], [0.075, 5.705, -10.003], [1.968, 7.286, -9.965], [3.931, 5.767, -9.886], [6.022, 7.011, -9.781], [7.969, 10.086, -8.125], [6.05, 2.765, -8.139], [2.08, 2.757, -8.116], [0.069, 4.203, -8.049], [3.965, 9.924, -8.011], [4.034, 4.213, -7.997], [6.022, 8.588, -7.947], [1.911, 8.595, -7.918], [6.02, 7.095, -6.02], [6.02, 1.419, -6.02], [2.007, 7.095, -6.02], [2.007, 1.419, -6.02], [0.0, 0.0, -6.02], [0.0, 5.676, -6.02], [4.013, 0.0, -6.02], [4.013, 5.676, -6.02], [0.0, 9.932, -4.013], [0.0, 4.257, -4.013], [4.013, 9.932, -4.013], [4.013, 4.257, -4.013], [2.007, 2.838, -4.013], [2.007, 8.514, -4.013], [6.02, 2.838, -4.013], [6.02, 8.514, -4.013], [2.007, 1.419, -2.007], [2.007, 7.095, -2.007], [6.02, 1.419, -2.007], [6.02, 7.095, -2.007], [4.013, 5.676, -2.007], [4.013, 0.0, -2.007], [0.0, 5.676, -2.007], [0.0, 0.0, -2.007], [4.013, 4.257, 0.0], [4.013, 9.932, 0.0], [0.0, 4.257, 0.0], [0.0, 9.932, 0.0], [6.02, 8.514, 0.0], [6.02, 2.838, 0.0], [2.007, 8.514, 0.0], [2.007, 2.838, 0.0], [6.02, 7.095, 2.007], [6.02, 1.419, 2.007], [2.007, 7.095, 2.007], [2.007, 1.419, 2.007], [0.0, 0.0, 2.007], [0.0, 5.676, 2.007], [4.013, 0.0, 2.007], [4.013, 5.676, 2.007], [0.0, 9.932, 4.013], [0.0, 4.257, 4.013], [4.013, 9.932, 4.013], [4.013, 4.257, 4.013], [2.007, 2.838, 4.013], [2.007, 8.514, 4.013], [6.02, 2.838, 4.013], [6.02, 8.514, 4.013], [2.007, 1.419, 6.02], [2.007, 7.095, 6.02], [6.02, 1.419, 6.02], [6.02, 7.095, 6.02], [4.013, 5.676, 6.02], [4.013, 0.0, 6.02], [0.0, 5.676, 6.02], [0.0, 0.0, 6.02], [4.044, 9.866, 7.932], [1.979, 2.88, 8.02], [2.007, 8.509, 7.992], [8.007, 9.875, 7.986], [6.055, 2.916, 8.028], [6.038, 8.445, 8.003], [0.011, 4.382, 8.178], [4.032, 4.354, 8.207], [3.981, 0.068, 9.775], [1.848, 1.235, 9.912], [2.174, 7.007, 9.92], [6.006, 1.438, 10.002], [6.1, 7.123, 10.061], [7.809, 11.11, 10.097], [0.096, 5.497, 10.406], [4.096, 5.574, 10.378], [2.138, 4.209, 11.142], [4.417, 9.784, 11.498], [6.78, 9.072, 11.522], [6.0, 4.452, 11.577], [2.725, 8.16, 12.103], [0.414, 7.316, 12.049], [1.881, 2.048, 12.207], [6.175, 2.137, 12.369], [0.05, 0.079, 12.55], [3.876, 4.16, 13.025], [4.016, 1.368, 13.165], [7.43, 5.428, 13.334], [5.523, 10.749, 13.472], [1.76, 9.992, 13.47], [3.086, 6.385, 13.684], [0.205, 3.056, 13.71], [6.393, 8.07, 13.737], [0.805, 7.408, 14.864], [4.116, 8.601, 14.85], [5.219, 6.118, 14.913], [2.485, 2.328, 14.972], [5.963, 3.558, 14.95], [1.617, 4.847, 14.971], [7.072, 1.109, 14.991], [7.773, 9.886, 14.986], [3.304, 11.133, 15.031], [7.438, 5.463, 16.29], [5.564, 10.557, 16.361], [3.826, 4.219, 16.366], [4.729, 1.7, 16.408], [1.144, 0.442, 16.451], [6.496, 7.994, 16.42], [1.984, 9.299, 16.442], [2.952, 6.736, 16.449], [0.244, 2.959, 16.474], [0.689, 7.368, 17.653], [5.179, 6.116, 17.644], [1.592, 4.854, 17.691], [7.799, 9.89, 17.7], [4.269, 8.647, 17.636], [6.917, 1.059, 17.7], [3.383, 11.164, 17.717], [6.059, 3.601, 17.669], [2.495, 2.338, 17.694], [6.483, 8.0, 19.211], [2.944, 6.754, 19.2], [7.387, 5.482, 19.216], [5.593, 10.526, 19.245], [2.031, 9.266, 19.211], [4.718, 1.707, 19.228], [1.14, 0.437, 19.222], [3.833, 4.232, 19.2], [0.249, 2.956, 19.225], [4.264, 8.638, 20.575], [0.7, 7.379, 20.551], [5.159, 6.113, 20.561], [3.374, 11.157, 20.578], [7.834, 9.898, 20.57], [2.483, 2.324, 20.556], [6.942, 1.064, 20.58], [1.592, 4.854, 20.531], [6.053, 3.591, 20.557], [6.508, 8.008, 21.898], [2.914, 6.741, 21.905], [7.41, 5.483, 21.912], [5.606, 10.527, 21.938], [2.042, 9.269, 21.926], [4.698, 1.695, 21.929], [1.143, 0.434, 21.942], [3.796, 4.212, 21.895], [0.274, 2.958, 21.933], [4.286, 8.644, 23.469], [0.7, 7.366, 23.449], [5.156, 6.131, 23.404], [3.395, 11.173, 23.506], [7.811, 9.87, 23.494], [2.484, 2.326, 23.545], [6.924, 1.053, 23.529], [1.608, 4.844, 23.512], [6.052, 3.584, 23.428]]}, "structure_relaxed_in_r2scan": {"lattice_angstrom": [[8.027, 0.0, 0.0], [0.0, 11.351, 0.0], [-0.431, -5.152, 42.515]], "species": ["V", "V", "V", "V", "V", "V", "V", "V", "V", "Pt", "Pt", "Pt", "Pt", "Pt", "Ge", "Pt", "Pt", "Ge", "Pt", "Ge", "Ge", "Ge", "Pt", "Pt", "Ge", "Pt", "Ge", "Pt", "Ge", "Ge", "Ge", "Pt", "Pt", "Pt", "Pt", "Ge", "Ge", "Ge", "Pt", "Pt", "Ge", "Ge", "Ge", "Ge", "Ge", "Ge", "Ge", "Ge", "Ge", "Ge", "Ge", "Ge", "Ge", "Ge", "Ge", "Ge", "Ge", "Ge", "Ge", "Ge", "Ge", "Ge", "Ge", "Ge", "Ge", "Ge", "Ge", "Ge", "Ge", "Ge", "Ge", "Ge", "Ge", "Ge", "Ge", "Ge", "Ge", "Ge", "Ge", "Ge", "Ge", "Ge", "Ge", "Ge", "Ge", "Ge", "Ge", "Ge", "Ge", "Ge", "Ge", "Ge", "Ge", "Ge", "Ge", "Ge", "Ge", "Ge", "Ge", "Ge", "Ge", "Ge", "Ge", "Ge", "Ge", "Ge", "Ge", "Ge", "Ge", "Ge", "Ge", "Ge", "Ge", "Ge", "Ge", "Ge", "Ge", "Ge", "Ge", "Ge", "Ge", "Ge", "Ge", "Ge", "Ge", "Ge", "Ge", "Pt", "Pt", "Ge", "Ge", "Pt", "Ge", "Pt", "Ge", "Pt", "Pt", "Pt", "Pt", "Ge", "Pt", "Pt", "Ge", "Ge", "Ge", "Ge", "Pt", "Pt", "Pt", "Pt", "Pt", "Pt", "Pt", "Pt", "Pt", "V", "V", "V", "V", "V", "V", "V", "V", "V", "Pt", "Pt", "Pt", "Pt", "Pt", "Pt", "Pt", "Pt", "Pt", "Pt", "Pt", "Pt", "Pt", "Pt", "Pt", "Pt", "Pt", "Pt", "V", "V", "V", "V", "V", "V", "V", "V", "V", "Pt", "Pt", "Pt", "Pt", "Pt", "Pt", "Pt", "Pt", "Pt", "Pt", "Pt", "Pt", "Pt", "Pt", "Pt", "Pt", "Pt", "Pt"], "cartesian_positions_angstrom": [[4.296, 9.375, -17.967], [1.578, 5.497, -17.872], [7.774, 10.668, -17.929], [5.094, 6.945, -17.857], [0.678, 8.178, -17.838], [2.482, 3.05, -17.832], [6.046, 4.241, -17.832], [3.376, 0.553, -17.829], [6.944, 1.761, -17.7], [1.136, 1.153, -16.421], [5.547, 11.222, -16.45], [4.663, 2.351, -16.338], [6.495, 8.773, -16.375], [0.263, 3.72, -16.314], [1.59, 10.058, -16.272], [4.103, 5.03, -16.248], [7.96, 6.465, -16.026], [2.471, 6.892, -15.952], [3.689, 8.978, -15.603], [2.521, 3.172, -15.16], [5.426, 6.898, -15.2], [6.238, 4.09, -14.965], [3.289, 0.465, -14.804], [6.965, 1.557, -14.776], [7.019, 10.281, -14.277], [2.015, 5.222, -13.807], [0.684, 7.372, -13.751], [1.486, 9.736, -13.684], [1.083, 0.913, -13.64], [5.002, 1.23, -13.229], [3.932, 9.795, -13.202], [3.883, 7.252, -13.277], [6.681, 6.124, -13.221], [2.958, 2.67, -12.65], [5.958, 3.427, -12.505], [4.014, 4.96, -12.204], [0.274, 4.462, -12.119], [5.881, 8.12, -11.961], [5.709, 10.661, -11.718], [0.39, 1.973, -11.5], [1.814, 9.499, -11.233], [7.925, 10.938, -10.499], [6.145, 1.741, -10.568], [2.519, 1.705, -10.362], [3.676, 10.862, -10.234], [0.103, 5.723, -9.982], [1.961, 7.33, -9.969], [3.918, 5.808, -9.919], [6.038, 7.014, -9.802], [7.981, 10.078, -8.097], [6.038, 2.771, -8.149], [2.076, 2.775, -8.101], [0.065, 4.205, -8.054], [3.988, 9.908, -7.987], [4.025, 4.241, -8.025], [6.04, 8.573, -7.95], [1.927, 8.594, -7.906], [6.02, 7.095, -6.02], [6.02, 1.419, -6.02], [2.007, 7.095, -6.02], [2.007, 1.419, -6.02], [0.0, 0.0, -6.02], [0.0, 5.676, -6.02], [4.013, 0.0, -6.02], [4.013, 5.676, -6.02], [0.0, 9.932, -4.013], [0.0, 4.257, -4.013], [4.013, 9.932, -4.013], [4.013, 4.257, -4.013], [2.007, 2.838, -4.013], [2.007, 8.514, -4.013], [6.02, 2.838, -4.013], [6.02, 8.514, -4.013], [2.007, 1.419, -2.007], [2.007, 7.095, -2.007], [6.02, 1.419, -2.007], [6.02, 7.095, -2.007], [4.013, 5.676, -2.007], [4.013, 0.0, -2.007], [0.0, 5.676, -2.007], [0.0, 0.0, -2.007], [4.013, 4.257, 0.0], [4.013, 9.932, 0.0], [0.0, 4.257, 0.0], [0.0, 9.932, 0.0], [6.02, 8.514, 0.0], [6.02, 2.838, 0.0], [2.007, 8.514, 0.0], [2.007, 2.838, 0.0], [6.02, 7.095, 2.007], [6.02, 1.419, 2.007], [2.007, 7.095, 2.007], [2.007, 1.419, 2.007], [0.0, 0.0, 2.007], [0.0, 5.676, 2.007], [4.013, 0.0, 2.007], [4.013, 5.676, 2.007], [0.0, 9.932, 4.013], [0.0, 4.257, 4.013], [4.013, 9.932, 4.013], [4.013, 4.257, 4.013], [2.007, 2.838, 4.013], [2.007, 8.514, 4.013], [6.02, 2.838, 4.013], [6.02, 8.514, 4.013], [2.007, 1.419, 6.02], [2.007, 7.095, 6.02], [6.02, 1.419, 6.02], [6.02, 7.095, 6.02], [4.013, 5.676, 6.02], [4.013, 0.0, 6.02], [0.0, 5.676, 6.02], [0.0, 0.0, 6.02], [4.041, 9.887, 7.954], [1.971, 2.876, 8.036], [2.003, 8.534, 7.974], [8.0, 9.875, 7.983], [6.032, 2.936, 8.035], [6.022, 8.457, 7.993], [0.01, 4.389, 8.165], [4.01, 4.383, 8.209], [3.975, 0.106, 9.79], [1.818, 1.242, 9.944], [2.167, 7.047, 9.91], [6.003, 1.476, 10.011], [6.14, 7.173, 10.082], [7.764, 11.129, 10.077], [0.08, 5.52, 10.376], [4.094, 5.631, 10.385], [2.098, 4.229, 11.157], [4.414, 9.825, 11.538], [6.8, 9.108, 11.556], [5.982, 4.518, 11.623], [2.697, 8.216, 12.078], [0.375, 7.303, 12.076], [1.958, 2.07, 12.231], [6.19, 2.208, 12.347], [0.022, 0.114, 12.533], [3.842, 4.236, 13.034], [4.086, 1.374, 13.183], [7.46, 5.406, 13.372], [5.541, 10.7, 13.555], [1.757, 10.071, 13.431], [3.075, 6.444, 13.665], [0.237, 2.993, 13.712], [6.393, 8.086, 13.766], [0.831, 7.385, 14.866], [4.05, 8.571, 14.844], [5.231, 6.096, 14.891], [2.518, 2.319, 14.987], [5.965, 3.528, 14.95], [1.659, 4.83, 14.969], [7.11, 1.09, 14.996], [7.789, 9.863, 14.993], [3.296, 11.114, 15.043], [7.447, 5.445, 16.254], [5.567, 10.565, 16.35], [3.828, 4.201, 16.375], [4.744, 1.67, 16.397], [1.164, 0.422, 16.435], [6.528, 7.951, 16.426], [1.984, 9.286, 16.433], [2.969, 6.707, 16.442], [0.252, 2.942, 16.474], [0.698, 7.353, 17.642], [5.189, 6.104, 17.623], [1.596, 4.842, 17.689], [7.812, 9.875, 17.695], [4.295, 8.637, 17.602], [6.925, 1.042, 17.704], [3.394, 11.145, 17.714], [6.075, 3.586, 17.649], [2.501, 2.325, 17.683], [6.483, 7.985, 19.186], [2.961, 6.744, 19.172], [7.389, 5.466, 19.195], [5.59, 10.511, 19.245], [2.046, 9.255, 19.189], [4.722, 1.694, 19.213], [1.152, 0.425, 19.208], [3.85, 4.217, 19.164], [0.255, 2.944, 19.205], [4.274, 8.63, 20.572], [0.707, 7.37, 20.511], [5.168, 6.104, 20.534], [3.374, 11.152, 20.561], [7.837, 9.885, 20.534], [2.487, 2.309, 20.538], [6.944, 1.058, 20.549], [1.603, 4.837, 20.492], [6.058, 3.582, 20.531], [6.52, 8.005, 21.869], [2.917, 6.734, 21.873], [7.424, 5.475, 21.877], [5.616, 10.527, 21.932], [2.035, 9.26, 21.891], [4.717, 1.689, 21.909], [1.128, 0.426, 21.923], [3.813, 4.204, 21.853], [0.274, 2.944, 21.903], [4.276, 8.632, 23.423], [0.707, 7.365, 23.411], [5.163, 6.11, 23.35], [3.386, 11.15, 23.475], [7.823, 9.878, 23.458], [2.476, 2.307, 23.484], [6.923, 1.045, 23.577], [1.618, 4.843, 23.467], [6.084, 3.576, 23.4]]}}, {"contact_face": "(001)", "contact_strains_percent": [-0.3, -1.7], "area_angstrom2": 91.1, "formula": "Ge106Pt70V27", "electron_barrier_eV": 0.63, "hole_barrier_eV": 0.02, "interface_energy_J_per_m2": 0.56, "rough_electron_barriers_at_the_semiconductors_upper_and_lower_faces_from_the_field_in_its_middle_eV": [0.44, 0.83], "depth_of_the_deepest_atom_whose_bonding_differs_from_the_bulks_angstrom": 6.0, "k_mesh": [4, 2, 1], "largest_force_eV_per_angstrom": 0.067, "relaxation_settled": true, "thickest_mixed_layer_angstrom": 6.8, "contact_atoms": 97, "contact_atoms_over_3.6_angstrom_from_the_semiconductors": 44, "structure_from_the_learned_potential": {"lattice_angstrom": [[8.027, 0.0, 0.0], [0.0, 11.351, 0.0], [4.079, -5.886, 41.512]], "species": ["V", "V", "V", "V", "V", "V", "V", "V", "V", "Pt", "Pt", "Pt", "Pt", "Pt", "Pt", "Pt", "Pt", "Pt", "Ge", "Ge", "Ge", "Pt", "Ge", "Ge", "Ge", "Ge", "Ge", "Pt", "Pt", "Pt", "Pt", "Ge", "Pt", "Pt", "Ge", "Ge", "Ge", "Pt", "Ge", "Ge", "Ge", "Ge", "Ge", "Pt", "Ge", "Ge", "Ge", "Ge", "Ge", "Ge", "Ge", "Ge", "Ge", "Ge", "Ge", "Ge", "Ge", "Ge", "Ge", "Ge", "Ge", "Ge", "Ge", "Ge", "Ge", "Ge", "Ge", "Ge", "Ge", "Ge", "Ge", "Ge", "Ge", "Ge", "Ge", "Ge", "Ge", "Ge", "Ge", "Ge", "Ge", "Ge", "Ge", "Ge", "Ge", "Ge", "Ge", "Ge", "Ge", "Ge", "Ge", "Ge", "Ge", "Ge", "Ge", "Ge", "Ge", "Ge", "Ge", "Ge", "Ge", "Ge", "Ge", "Ge", "Ge", "Ge", "Ge", "Ge", "Ge", "Ge", "Ge", "Ge", "Ge", "Ge", "Ge", "Pt", "Ge", "Ge", "Ge", "Ge", "Ge", "Ge", "Ge", "Ge", "Ge", "Pt", "Pt", "Pt", "Pt", "Ge", "Pt", "Pt", "Ge", "Ge", "Ge", "Pt", "Ge", "Ge", "Ge", "Pt", "Ge", "Pt", "Pt", "Pt", "Pt", "Pt", "Pt", "Pt", "Ge", "V", "V", "V", "V", "V", "V", "V", "V", "V", "Pt", "Pt", "Pt", "Pt", "Pt", "Pt", "Pt", "Pt", "Pt", "Pt", "Pt", "Pt", "Pt", "Pt", "Pt", "Pt", "Pt", "Pt", "V", "V", "V", "V", "V", "V", "V", "V", "V", "Pt", "Pt", "Pt", "Pt", "Pt", "Pt", "Pt", "Pt", "Pt", "Pt", "Pt", "Pt", "Pt", "Pt", "Pt", "Pt", "Pt", "Pt"], "cartesian_positions_angstrom": [[-0.165, 8.298, -16.841], [2.744, 8.255, -16.806], [5.274, 0.741, -16.786], [-0.032, 0.646, -16.738], [2.643, 0.685, -16.729], [5.36, 4.464, -16.738], [5.272, 8.274, -16.71], [2.505, 4.489, -16.662], [-0.009, 4.498, -16.599], [6.639, 6.412, -15.258], [1.331, 2.354, -15.259], [3.925, 6.24, -15.25], [6.641, 10.198, -15.264], [3.986, 2.835, -15.198], [1.284, 6.758, -15.243], [3.97, 10.255, -15.221], [1.308, 9.892, -15.193], [6.674, 2.52, -15.241], [3.225, 8.265, -13.924], [7.697, 8.344, -13.965], [7.342, 4.468, -13.806], [1.9, 4.598, -13.743], [5.133, 0.811, -14.066], [2.186, 0.402, -13.794], [5.268, 6.548, -13.185], [-0.056, 1.578, -13.242], [3.788, 3.409, -12.779], [5.497, 8.978, -12.818], [1.458, 7.962, -12.274], [3.534, 1.091, -11.839], [5.647, 4.687, -11.683], [1.73, 5.634, -11.466], [0.245, 3.442, -11.625], [6.374, 11.498, -12.082], [7.444, 8.915, -11.18], [6.135, 2.41, -10.86], [3.055, 8.066, -10.34], [5.696, 7.304, -10.286], [1.606, 1.734, -10.414], [7.554, 5.581, -10.103], [3.906, 5.474, -10.103], [4.193, 10.236, -10.987], [-0.182, 11.254, -9.968], [5.336, 0.579, -9.478], [6.05, 8.396, -8.126], [1.86, 2.782, -8.118], [5.842, 2.698, -8.08], [-0.168, 4.223, -8.034], [2.227, 8.645, -8.04], [3.869, 4.192, -7.996], [0.06, 9.834, -7.981], [4.292, 10.128, -8.06], [6.02, 7.095, -6.02], [6.02, 1.419, -6.02], [2.007, 7.095, -6.02], [2.007, 1.419, -6.02], [0.0, 0.0, -6.02], [0.0, 5.676, -6.02], [4.013, 0.0, -6.02], [4.013, 5.676, -6.02], [0.0, 9.932, -4.013], [0.0, 4.257, -4.013], [4.013, 9.932, -4.013], [4.013, 4.257, -4.013], [2.007, 2.838, -4.013], [2.007, 8.514, -4.013], [6.02, 2.838, -4.013], [6.02, 8.514, -4.013], [2.007, 1.419, -2.007], [2.007, 7.095, -2.007], [6.02, 1.419, -2.007], [6.02, 7.095, -2.007], [4.013, 5.676, -2.007], [4.013, 0.0, -2.007], [0.0, 5.676, -2.007], [0.0, 0.0, -2.007], [4.013, 4.257, 0.0], [4.013, 9.932, 0.0], [0.0, 4.257, 0.0], [0.0, 9.932, 0.0], [6.02, 8.514, 0.0], [6.02, 2.838, 0.0], [2.007, 8.514, 0.0], [2.007, 2.838, 0.0], [6.02, 7.095, 2.007], [6.02, 1.419, 2.007], [2.007, 7.095, 2.007], [2.007, 1.419, 2.007], [0.0, 0.0, 2.007], [0.0, 5.676, 2.007], [4.013, 0.0, 2.007], [4.013, 5.676, 2.007], [0.0, 9.932, 4.013], [0.0, 4.257, 4.013], [4.013, 9.932, 4.013], [4.013, 4.257, 4.013], [2.007, 2.838, 4.013], [2.007, 8.514, 4.013], [6.02, 2.838, 4.013], [6.02, 8.514, 4.013], [2.007, 1.419, 6.02], [2.007, 7.095, 6.02], [6.02, 1.419, 6.02], [6.02, 7.095, 6.02], [4.013, 5.676, 6.02], [4.013, 0.0, 6.02], [0.0, 5.676, 6.02], [0.0, 0.0, 6.02], [1.914, 2.945, 7.915], [7.86, 4.268, 8.019], [2.115, 8.512, 8.065], [0.127, 9.976, 8.099], [5.995, 2.693, 8.082], [4.02, 4.163, 8.168], [3.983, 10.106, 8.188], [5.072, 6.488, 8.223], [6.025, 8.752, 8.4], [6.84, 5.699, 9.828], [1.999, 1.658, 9.97], [2.331, 7.335, 10.273], [0.352, 11.039, 10.38], [6.18, 1.93, 10.467], [3.86, 10.889, 10.641], [3.57, 4.303, 10.69], [6.277, 8.516, 10.915], [4.586, 6.562, 10.891], [0.182, 6.867, 11.438], [3.95, 1.955, 11.48], [6.181, 10.983, 11.561], [1.245, 4.432, 11.691], [0.265, 2.142, 11.672], [1.989, 10.873, 12.253], [1.359, 8.621, 12.857], [4.026, 6.522, 13.249], [7.061, 6.211, 13.668], [1.628, 5.955, 13.673], [4.662, 2.64, 13.702], [6.198, 9.784, 13.754], [7.512, 2.081, 13.976], [2.178, 1.997, 14.04], [2.96, 11.022, 14.525], [0.233, 11.175, 14.721], [5.183, 4.801, 14.797], [5.46, 0.555, 14.865], [0.058, 8.3, 14.975], [2.751, 8.143, 14.979], [5.41, 7.767, 14.952], [7.934, 4.273, 15.081], [2.64, 4.263, 15.072], [1.309, 6.241, 16.462], [3.995, 2.344, 16.37], [4.102, 9.921, 16.465], [6.645, 2.405, 16.458], [1.256, 2.308, 16.458], [6.671, 9.936, 16.522], [6.815, 6.185, 16.579], [1.513, 9.95, 16.582], [3.93, 6.222, 16.602], [5.335, 4.262, 17.638], [5.362, 0.514, 17.67], [5.383, 8.042, 17.744], [2.654, 4.243, 17.651], [2.702, 0.535, 17.675], [2.707, 8.066, 17.794], [8.028, 4.246, 17.761], [8.045, 0.482, 17.648], [8.063, 8.094, 17.766], [4.025, 2.407, 19.274], [4.029, 9.983, 19.273], [4.025, 6.119, 19.276], [1.356, 2.368, 19.294], [1.356, 9.996, 19.288], [1.354, 6.148, 19.282], [6.698, 2.375, 19.273], [6.698, 9.98, 19.265], [6.7, 6.144, 19.281], [2.7, 0.497, 20.645], [2.704, 8.064, 20.626], [2.672, 4.27, 20.65], [8.036, 0.488, 20.633], [8.029, 8.07, 20.623], [8.046, 4.269, 20.639], [5.359, 0.501, 20.626], [5.361, 8.058, 20.626], [5.378, 4.269, 20.644], [4.025, 2.377, 21.979], [4.028, 9.951, 21.975], [4.031, 6.177, 21.987], [1.348, 2.357, 22.005], [1.352, 9.936, 21.983], [1.347, 6.206, 21.975], [6.706, 2.364, 21.984], [6.692, 9.95, 21.963], [6.7, 6.184, 21.989], [2.687, 0.464, 23.525], [2.699, 8.068, 23.541], [2.675, 4.303, 23.487], [8.034, 0.435, 23.53], [8.026, 8.093, 23.546], [8.043, 4.29, 23.501], [5.357, 0.492, 23.543], [5.359, 8.072, 23.541], [5.374, 4.256, 23.529]]}, "structure_relaxed_in_r2scan": {"lattice_angstrom": [[8.027, 0.0, 0.0], [0.0, 11.351, 0.0], [4.085, -5.895, 41.434]], "species": ["V", "V", "V", "V", "V", "V", "V", "V", "V", "Pt", "Pt", "Pt", "Pt", "Pt", "Pt", "Pt", "Pt", "Pt", "Ge", "Ge", "Ge", "Pt", "Ge", "Ge", "Ge", "Ge", "Ge", "Pt", "Pt", "Pt", "Pt", "Ge", "Pt", "Pt", "Ge", "Ge", "Ge", "Pt", "Ge", "Ge", "Ge", "Ge", "Ge", "Pt", "Ge", "Ge", "Ge", "Ge", "Ge", "Ge", "Ge", "Ge", "Ge", "Ge", "Ge", "Ge", "Ge", "Ge", "Ge", "Ge", "Ge", "Ge", "Ge", "Ge", "Ge", "Ge", "Ge", "Ge", "Ge", "Ge", "Ge", "Ge", "Ge", "Ge", "Ge", "Ge", "Ge", "Ge", "Ge", "Ge", "Ge", "Ge", "Ge", "Ge", "Ge", "Ge", "Ge", "Ge", "Ge", "Ge", "Ge", "Ge", "Ge", "Ge", "Ge", "Ge", "Ge", "Ge", "Ge", "Ge", "Ge", "Ge", "Ge", "Ge", "Ge", "Ge", "Ge", "Ge", "Ge", "Ge", "Ge", "Ge", "Ge", "Ge", "Ge", "Pt", "Ge", "Ge", "Ge", "Ge", "Ge", "Ge", "Ge", "Ge", "Ge", "Pt", "Pt", "Pt", "Pt", "Ge", "Pt", "Pt", "Ge", "Ge", "Ge", "Pt", "Ge", "Ge", "Ge", "Pt", "Ge", "Pt", "Pt", "Pt", "Pt", "Pt", "Pt", "Pt", "Ge", "V", "V", "V", "V", "V", "V", "V", "V", "V", "Pt", "Pt", "Pt", "Pt", "Pt", "Pt", "Pt", "Pt", "Pt", "Pt", "Pt", "Pt", "Pt", "Pt", "Pt", "Pt", "Pt", "Pt", "V", "V", "V", "V", "V", "V", "V", "V", "V", "Pt", "Pt", "Pt", "Pt", "Pt", "Pt", "Pt", "Pt", "Pt", "Pt", "Pt", "Pt", "Pt", "Pt", "Pt", "Pt", "Pt", "Pt"], "cartesian_positions_angstrom": [[-0.174, 8.309, -16.81], [2.751, 8.255, -16.792], [5.267, 0.771, -16.77], [-0.018, 0.656, -16.718], [2.629, 0.707, -16.701], [5.372, 4.489, -16.756], [5.252, 8.27, -16.664], [2.467, 4.512, -16.68], [0.008, 4.538, -16.527], [6.624, 6.446, -15.238], [1.332, 2.339, -15.237], [3.924, 6.172, -15.252], [6.64, 10.226, -15.219], [3.983, 2.997, -15.18], [1.292, 6.807, -15.203], [3.967, 10.316, -15.205], [1.309, 9.875, -15.189], [6.666, 2.532, -15.261], [3.216, 8.257, -13.969], [7.711, 8.358, -13.956], [7.35, 4.482, -13.8], [1.907, 4.593, -13.761], [5.09, 0.909, -14.098], [2.194, 0.382, -13.799], [5.234, 6.522, -13.169], [-0.064, 1.558, -13.295], [3.823, 3.449, -12.756], [5.458, 8.961, -12.842], [1.465, 7.909, -12.269], [3.566, 1.107, -11.856], [5.665, 4.69, -11.653], [1.737, 5.589, -11.435], [0.272, 3.393, -11.658], [6.345, 11.505, -12.15], [7.445, 8.929, -11.237], [6.192, 2.417, -10.85], [3.017, 8.069, -10.332], [5.708, 7.341, -10.325], [1.62, 1.701, -10.427], [7.548, 5.6, -10.099], [3.919, 5.512, -10.067], [4.206, 10.221, -10.982], [-0.166, 11.238, -10.024], [5.406, 0.557, -9.532], [6.054, 8.404, -8.119], [1.877, 2.778, -8.125], [5.863, 2.682, -8.077], [-0.161, 4.22, -8.035], [2.237, 8.661, -8.026], [3.892, 4.19, -7.988], [0.06, 9.838, -7.994], [4.303, 10.136, -8.057], [6.02, 7.095, -6.02], [6.02, 1.419, -6.02], [2.007, 7.095, -6.02], [2.007, 1.419, -6.02], [0.0, 0.0, -6.02], [0.0, 5.676, -6.02], [4.013, 0.0, -6.02], [4.013, 5.676, -6.02], [0.0, 9.932, -4.013], [0.0, 4.257, -4.013], [4.013, 9.932, -4.013], [4.013, 4.257, -4.013], [2.007, 2.838, -4.013], [2.007, 8.514, -4.013], [6.02, 2.838, -4.013], [6.02, 8.514, -4.013], [2.007, 1.419, -2.007], [2.007, 7.095, -2.007], [6.02, 1.419, -2.007], [6.02, 7.095, -2.007], [4.013, 5.676, -2.007], [4.013, 0.0, -2.007], [0.0, 5.676, -2.007], [0.0, 0.0, -2.007], [4.013, 4.257, 0.0], [4.013, 9.932, 0.0], [0.0, 4.257, 0.0], [0.0, 9.932, 0.0], [6.02, 8.514, 0.0], [6.02, 2.838, 0.0], [2.007, 8.514, 0.0], [2.007, 2.838, 0.0], [6.02, 7.095, 2.007], [6.02, 1.419, 2.007], [2.007, 7.095, 2.007], [2.007, 1.419, 2.007], [0.0, 0.0, 2.007], [0.0, 5.676, 2.007], [4.013, 0.0, 2.007], [4.013, 5.676, 2.007], [0.0, 9.932, 4.013], [0.0, 4.257, 4.013], [4.013, 9.932, 4.013], [4.013, 4.257, 4.013], [2.007, 2.838, 4.013], [2.007, 8.514, 4.013], [6.02, 2.838, 4.013], [6.02, 8.514, 4.013], [2.007, 1.419, 6.02], [2.007, 7.095, 6.02], [6.02, 1.419, 6.02], [6.02, 7.095, 6.02], [4.013, 5.676, 6.02], [4.013, 0.0, 6.02], [0.0, 5.676, 6.02], [0.0, 0.0, 6.02], [1.891, 2.938, 7.916], [7.835, 4.278, 8.036], [2.082, 8.496, 8.047], [0.11, 9.972, 8.083], [6.009, 2.654, 8.1], [4.02, 4.11, 8.189], [3.961, 10.068, 8.17], [5.056, 6.431, 8.213], [6.024, 8.708, 8.298], [6.827, 5.648, 9.925], [1.994, 1.625, 9.985], [2.33, 7.366, 10.257], [0.304, 11.08, 10.373], [6.258, 1.851, 10.487], [3.8, 10.9, 10.618], [3.627, 4.261, 10.682], [6.317, 8.423, 10.86], [4.565, 6.554, 10.855], [0.249, 6.893, 11.458], [4.007, 1.915, 11.466], [6.122, 10.826, 11.494], [1.318, 4.511, 11.676], [0.321, 2.256, 11.715], [1.951, 10.944, 12.275], [1.355, 8.687, 12.855], [4.053, 6.6, 13.209], [7.052, 6.242, 13.65], [1.68, 5.994, 13.712], [4.683, 2.662, 13.664], [6.201, 9.836, 13.77], [7.544, 2.11, 13.999], [2.209, 1.993, 13.927], [2.933, 11.074, 14.579], [0.228, 11.223, 14.798], [5.18, 4.808, 14.786], [5.442, 0.583, 14.936], [0.065, 8.348, 14.98], [2.748, 8.214, 14.952], [5.408, 7.771, 14.932], [7.925, 4.336, 15.071], [2.648, 4.207, 15.0], [1.309, 6.242, 16.421], [4.012, 2.332, 16.416], [4.091, 9.937, 16.467], [6.726, 2.402, 16.443], [1.236, 2.307, 16.39], [6.646, 9.952, 16.529], [6.818, 6.204, 16.55], [1.513, 9.948, 16.591], [3.904, 6.218, 16.553], [5.355, 4.282, 17.59], [5.368, 0.523, 17.688], [5.376, 8.033, 17.712], [2.666, 4.237, 17.586], [2.7, 0.553, 17.649], [2.707, 8.058, 17.749], [8.032, 4.271, 17.732], [8.046, 0.483, 17.65], [8.056, 8.094, 17.743], [4.027, 2.439, 19.224], [4.03, 9.977, 19.239], [4.028, 6.11, 19.236], [1.355, 2.387, 19.259], [1.356, 9.983, 19.255], [1.362, 6.155, 19.252], [6.703, 2.391, 19.251], [6.696, 9.975, 19.234], [6.705, 6.148, 19.253], [2.701, 0.505, 20.594], [2.727, 8.067, 20.583], [2.65, 4.281, 20.633], [8.038, 0.492, 20.587], [8.017, 8.071, 20.59], [8.052, 4.277, 20.61], [5.355, 0.518, 20.582], [5.359, 8.052, 20.6], [5.398, 4.271, 20.623], [4.024, 2.398, 21.931], [4.033, 9.965, 21.924], [4.033, 6.174, 21.945], [1.347, 2.364, 21.961], [1.358, 9.936, 21.939], [1.35, 6.22, 21.942], [6.71, 2.368, 21.945], [6.69, 9.96, 21.919], [6.704, 6.181, 21.959], [2.696, 0.469, 23.482], [2.71, 8.083, 23.486], [2.668, 4.303, 23.462], [8.042, 0.442, 23.466], [8.029, 8.101, 23.508], [8.048, 4.295, 23.478], [5.356, 0.515, 23.497], [5.363, 8.082, 23.497], [5.376, 4.249, 23.48]]}}], "notes_on_the_results": {"notes": ["at hole barriers under 0.02 eV the Fermi level is inside r²SCAN's own valence band, whose holes may hold the barrier up", "in all of its cells the two crystals have mixed, so the interface isn't abrupt: the barrier there is that of the mixed layer found, and not of the contact's own crystal and face, and the interface energy includes the heat of that reaction, as far as this thin cell and short search let it go", "the search could add or remove atoms at the chemical potentials given, as if from a reservoir, and the interface energy includes what that gained; had the two crystals been their only source, with pure elements left over, the same cells would give 1.15 J/m², or less if those elements reacted in turn"]}, "run_times": ["structure search with the learned potential PET-MAD, 8 runs (94 to 209 atoms): 583 to 1,353 s each on 16 vCPUs (AMD EPYC, Intel Xeon).", "r²SCAN relaxation in our DFT code, 2 runs (203 to 209 atoms): 309 s each on 60 vCPUs (AMD EPYC).", "r²SCAN single point in our DFT code (209 atoms): 944 s on 60 vCPUs (Intel Xeon).", "r²SCAN single point in our DFT code (203 atoms): 171 s on 60 vCPUs (AMD EPYC)."]}